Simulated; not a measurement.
{"title": "On LiF(100), one Li atom takes 1 acnac in exchange for the surface's halide", "sort": "ligand exchange", "process": "A model of a step in thermal atomic layer etching. Materials and reagents are varied systematically, so this pair needn't be a known or workable etch.", "surface": "LiF(100). The reacting atom is one of the top Li atoms, chosen for its low coordination. It starts with 5 F as neighbours, of which no F is terminal.", "notation": "Each energy is that of its equation's right side less the left, so it's negative where energy is released. What isn't in square brackets is a gas. acnac is 4-iminopent-2-en-2-olate.", "series": [{"series": "On fluorides and fluorinated surfaces, a metal atom takes 1 acnac in exchange for the surface's halide", "what_changes": "the surface", "here": "LiF(100)"}, {"series": "On LiF(100), one Li atom takes 1 of an anionic ligand in exchange for the surface's halide", "what_changes": "the ligand", "here": "acnac"}, {"series": "On fluorides and fluorinated surfaces, a metal atom takes as many acnac as its valence", "what_changes": "the surface", "here": "LiF(100)"}], "method": {"slab": "The slab was cut from the crystal, at r²SCAN+rVV10's lattice, as a stoichiometric and nonpolar one whose ending the learned potential PET-MAD chose. Both its sides were relaxed in r²SCAN+rVV10 before its lowest atoms were held. For this record DFT relaxed all but the 60 held atoms of the slab's 150 (Li₇₅F₇₅), in a periodic cell of 11.58 by 11.58 Å at 118° (1.18 nm²) that is 27.5 Å high.", "dft": "Plane-wave PAW DFT in our DFT code, with a cutoff of 570 eV (around which the plane waves fade out), the Γ point alone, Gaussian smearing of 0.02 eV and a dipole correction. Each gas is one molecule in a box, at the same cutoff. Structures were converged on r²SCAN+rVV10's own forces, to 0.03 eV/Å unless a doubt says otherwise, by our optimiser, in which a learned potential only chooses the next point. Each energy is then a single point with a search for lower electronic states, magnetic ones included. The values in HSE06-D3(BJ), rev-vdW-DF2, RPBE and ωB97M-V are such single points on r²SCAN+rVV10's structures, and not those methods' own minima or saddles. RPBE has no dispersion term, so can put a state that dispersion binds, as it does a large adsorbed molecule, far too high.", "search": "Each changed surface was searched with the potential PET-MAD-S 1.6, learned from r²SCAN without spin, with D3(BJ) added, in 144 to 480 relaxations from random starts, short hot dynamics, ligands placed anew and hops of anions. Only forms in which every ligand is whole and bonded to the reacting atom, and no other metal atom has moved by over 1.6 Å, were counted. Those counts include a deeper search, from new starts and with more moves of anions, for the surface without its Li atom and 1 F. The vacancy was also searched without the limit on moves, which gained 0.1 eV at most. Molecules' shapes and spins were searched with the learned potential OrbMol-v2. DFT relaxed the lowest one or few of each, and its own lowest is given. A lower form may exist.", "crystal": "The bulk crystal is LiF in the space group Fm-3m, relaxed in r²SCAN+rVV10, with a 9×9×9 mesh of k-points."}, "known_errors": ["This sort missed our check against the temperatures at which chlorosilanes and TiCl₄ begin to etch fluoride powders, which tests only an order. Over 17 cases, the energy of an atom's whole removal from one flat face in r²SCAN+rVV10 put 28 of 38 like pairs (74%) in the measured order, where the mark was 75% and chance gives 50%. Those cases rest on seven slabs, and no other ligand or sort of surface was tested.", "A search with twice the effort and another seed led DFT to a form of one of the changed surfaces over 0.1 eV lower in 11 of 46 repeated cases (by up to 1.33 eV). Those repeats were made without any deeper search. On halides, slabs with 1.5 to 2.1 times the atoms changed 12 cases' energies by 0.076 eV on average (2.1% of their mean size), and by at most 0.22. VASP, on the same structures and where it found the same total moments, changed 26 cases' energies by 0.035 eV on average (1.3% of their mean size), and by at most 0.18. A finer k-mesh changed 24 cases' energies by 0.007 eV on average (0.2% of their mean size), and by at most 0.08.", "With two or more ligands on the atom, one search alone can miss a far lower form. ", "Molecules and crystals passed our check of the changes between like cases, against measured or tabulated enthalpies, which include the vibrations that these energies lack. r²SCAN+rVV10's mean errors, with their shares of the enthalpies' mean size, were 0.17 eV (5%) for 19 sublimations of halides, 0.10 eV (9%) for 13 gaseous dimers and adducts, 0.31 eV (33%) for 9 gas reactions that each exchange two to four F for Cl (half of it from InF₃ alone) and 0.33 eV (35%) for 4 reactions that form gaseous acetylacetonates. In the first two groups its values mostly lie above the enthalpies. On r²SCAN+rVV10's structures the four shares were 4, 8, 50 and 52% in HSE06-D3(BJ); 11, 10, 39 and 46% in rev-vdW-DF2; 43, 42, 41 and 53% in RPBE; 4, 5, 35 and 24% in ωB97M-V.", "Energies are electronic ones, extrapolated to no smearing, with no zero-point, thermal or entropy terms and no spin–orbit coupling. They hold for this slab and coverage, and the slab's size wasn't varied for this case.", "These are differences between minima. No barrier was calculated, nor any decomposition of the ligands, and each gas is the one written molecule, though some would condense or form larger ones."], "values": [{"quantity": "energy to take up the last ligand from its acid", "definition": "[the starting surface] + Hacnac → [the surface with 1 acnac on its Li atom and 1 F fewer] + HF", "eV": {"r²SCAN+rVV10": 1.45, "HSE06-D3(BJ)": 1.2, "rev-vdW-DF2": 1.45, "RPBE": 1.81, "ωB97M-V": 1.36}, "agreement": "The 4 methods with dispersion agree on the sign, and span 0.25 eV, or 17% of r²SCAN+rVV10's value. RPBE, without dispersion, has the same sign as r²SCAN+rVV10."}, {"quantity": "energy for the atom to leave with its ligands", "definition": "[the surface with 1 acnac on its Li atom and 1 F fewer] → [the surface without its Li atom and 1 F] + Li(acnac)", "eV": {"r²SCAN+rVV10": 2.42, "HSE06-D3(BJ)": 2.66, "rev-vdW-DF2": 2.11, "RPBE": 1.18, "ωB97M-V": 2.39}, "agreement": "The 4 methods with dispersion agree on the sign, and span 0.55 eV, or 23% of r²SCAN+rVV10's value. RPBE, without dispersion, has the same sign as r²SCAN+rVV10."}, {"quantity": "energy for the atom to leave as its plain halide", "definition": "[the starting surface] → [the surface without its Li atom and 1 F] + LiF", "eV": {"r²SCAN+rVV10": 4.18, "HSE06-D3(BJ)": 4.22, "rev-vdW-DF2": 3.79, "RPBE": 3.25, "ωB97M-V": 4.07}, "agreement": "The 4 methods with dispersion agree on the sign, and span 0.43 eV, or 10% of r²SCAN+rVV10's value. RPBE, without dispersion, has the same sign as r²SCAN+rVV10."}, {"quantity": "energy of the whole removal from this site", "definition": "[the starting surface] + Hacnac → [the surface without its Li atom and 1 F] + Li(acnac) + HF", "eV": {"r²SCAN+rVV10": 3.88, "HSE06-D3(BJ)": 3.87, "rev-vdW-DF2": 3.56, "RPBE": 2.99, "ωB97M-V": 3.75}, "agreement": "The 4 methods with dispersion agree on the sign, and span 0.32 eV, or 8% of r²SCAN+rVV10's value. RPBE, without dispersion, has the same sign as r²SCAN+rVV10."}, {"quantity": "energy of the whole removal from the bulk crystal", "definition": "[one Li atom's share of the bulk crystal] + Hacnac → Li(acnac) + HF", "eV": {"r²SCAN+rVV10": 2.71, "HSE06-D3(BJ)": 2.77, "rev-vdW-DF2": 2.5, "RPBE": 2.07, "ωB97M-V": 2.61}, "agreement": "The 4 methods with dispersion agree on the sign, and span 0.27 eV, or 10% of r²SCAN+rVV10's value. RPBE, without dispersion, has the same sign as r²SCAN+rVV10."}], "states": {"about": "All of these are r²SCAN+rVV10's, unless a key names another method. An atom's number is its place in the cell, and a bonded neighbour is any atom within about 1.3 times the sum of the covalent radii. A slab's gap and edges are those of the whole thin slab at its k-points, surface states and underside included, so they aren't the material's own. Where a molecule has no bound empty level, its LUMO is a state of its box. The dipole is the whole cell's, and is positive where its positive end is on top. Numbers differ from state to state. Positions are those of the reacting atom, its ligands and their bonded neighbours, or of the atoms around a vacancy, with the vacuum along +z.", "each": [{"state": "the starting surface", "formula": "Li₇₅F₇₅", "bonded_neighbours_Å": {"Li52": "F110 1.95, F129 1.99, F124 1.99, F122 1.99, F123 1.99"}, "bonds_that_tie_it_to_the_surface_Å": {"Li52": [1.95, 1.99, 1.99, 1.99, 1.99]}, "bader_charges_e": {"Li52": 0.92}, "gap_eV": {"r²SCAN+rVV10": 7.77, "HSE06-D3(BJ)": 8.75}, "band_edges_from_the_vacuum_eV": {"r²SCAN+rVV10": {"highest_filled": -8.18, "lowest_empty": -0.41}, "HSE06-D3(BJ)": {"highest_filled": -9.27, "lowest_empty": -0.53}}, "dipole_e_Å": -0.02, "positions_Å": "Li52 5.80 5.79 13.93; F110 5.79 5.79 11.98; F122 6.81 7.50 13.99; F123 4.77 4.09 13.99; F124 7.50 4.77 13.99; F129 4.09 6.81 13.99"}, {"state": "the surface with 1 acnac on its Li atom and 1 F fewer", "formula": "Li₇₅C₅H₈NOF₇₄", "other_starts_relaxed_by_dft_lie_higher_by_eV": [0.0, 0.0], "bonded_neighbours_Å": {"Li52": "N156 1.98, F124 2.03, F123 2.05, F122 2.06, F110 2.42, O150 2.19"}, "bonds_that_tie_it_to_the_surface_Å": {"Li52": [2.03, 2.05, 2.06, 2.42]}, "ligands'_bonds_to_metal_atoms_Å": ["acnac: O150–Li52 2.19, O150–Li58 2.21, O150–Li61 2.20, O150–Li62 2.21, N156–Li52 1.98"], "rise_from_its_starting_place_Å": 0.46, "bader_charges_e": {"Li52": 0.91, "O150": -1.36, "N156": -1.27, "sum over the ligands": -0.91}, "gap_eV": {"r²SCAN+rVV10": 3.8, "HSE06-D3(BJ)": 4.62}, "band_edges_from_the_vacuum_eV": {"r²SCAN+rVV10": {"highest_filled": -4.96, "lowest_empty": -1.16}, "HSE06-D3(BJ)": {"highest_filled": -5.41, "lowest_empty": -0.79}}, "dipole_e_Å": 0.11, "positions_Å": "Li52 5.86 5.75 14.40; Li58 5.16 8.55 14.04; Li61 2.33 7.87 13.96; Li62 3.06 5.05 14.04; F110 5.76 5.81 11.98; F122 6.82 7.52 13.98; F123 4.75 4.07 13.98; F124 7.56 4.73 13.91; O150 4.04 6.85 14.89; C151 3.75 7.03 16.16; C152 2.47 7.79 16.45; C153 4.47 6.62 17.26; C154 5.70 5.88 17.34; C155 6.19 5.62 18.74; N156 6.34 5.48 16.30; H157 1.62 7.26 16.01; H158 2.29 7.90 17.51; H159 2.52 8.78 16.00; H160 4.03 6.89 18.21; H161 5.44 5.07 19.31; H162 7.12 5.05 18.73; H163 6.36 6.56 19.27; H164 7.18 4.98 16.56"}, {"state": "Hacnac", "formula": "C₅H₉NO", "bonded_neighbours_Å": {"H1": "N8 1.02"}, "bader_charges_e": {"H1": 0.51, "O2": -1.21, "N8": -1.28}}, {"state": "HF", "formula": "HF", "bonded_neighbours_Å": {"H1": "F2 0.92"}, "bader_charges_e": {"H1": 0.72, "F2": -0.72}}, {"state": "the surface without its Li atom and 1 F", "formula": "Li₇₄F₇₄", "other_starts_relaxed_by_dft_lie_higher_by_eV": [0.29, 0.37], "bonded_neighbours_Å": {"F109": "Li59 1.89, Li22 1.92, Li50 1.93, Li53 1.93, Li51 1.97", "F123": "Li46 1.85, Li73 1.90, Li52 1.90, Li51 1.93", "F121": "Li57 1.85, Li74 1.89, Li73 1.93, Li50 1.95", "F122": "Li61 1.85, Li55 1.89, Li52 1.93, Li53 1.96", "Li59": "F92 1.85, F109 1.89, F112 1.97, F111 1.97, F113 2.01", "Li57": "F130 1.83, F121 1.85, F111 1.93, F126 1.95", "Li61": "F129 1.83, F122 1.85, F112 1.93, F127 1.94", "Li60": "F132 1.81, F127 1.90, F126 1.90, F113 1.91"}, "gap_eV": {"r²SCAN+rVV10": 7.39, "HSE06-D3(BJ)": 8.46}, "dipole_e_Å": -0.04, "positions_Å": "Li57 5.30 8.70 13.92; Li59 4.14 6.78 11.80; Li60 2.19 7.95 13.91; Li61 3.00 4.86 13.92; F109 5.76 5.81 11.91; F121 6.83 7.66 14.01; F122 4.63 3.99 14.01; F123 7.63 4.69 14.00"}, {"state": "Li(acnac)", "formula": "LiC₅H₈NO", "bonded_neighbours_Å": {"Li1": "O2 1.75, N8 1.87, C3 2.64"}, "bader_charges_e": {"Li1": 0.91, "O2": -1.32, "N8": -1.34}, "homo_lumo_gap_eV": {"r²SCAN+rVV10": 3.72, "HSE06-D3(BJ)": 4.48}, "positions_Å": "Li1 9.45 9.95 6.05; O2 9.23 8.40 6.85; C3 8.59 8.34 7.96; C4 8.45 6.97 8.56; C5 8.03 9.43 8.63; C6 8.06 10.79 8.23; C7 7.41 11.77 9.18; N8 8.63 11.23 7.13; H9 7.90 6.96 9.50; H10 9.45 6.55 8.72; H11 7.95 6.31 7.84; H12 7.52 9.22 9.56; H13 8.13 12.05 9.95; H14 7.11 12.68 8.66; H15 6.55 11.34 9.68; H16 8.52 12.24 7.06"}, {"state": "LiF", "formula": "LiF", "bonded_neighbours_Å": {"Li1": "F2 1.57"}, "bader_charges_e": {"Li1": 0.93, "F2": -0.93}}]}, "run_times": ["r²SCAN+rVV10 relaxation in our DFT code, with the learned potential PET-MAD choosing the steps, 10 runs (148 to 164 atoms): 31 to 722 s each on 16 vCPUs (AMD EPYC, Intel Xeon).", "r²SCAN+rVV10 single point in our DFT code, with a search for lower electronic states, 10 runs (148 to 164 atoms): 37 to 150 s each on 16 vCPUs (AMD EPYC, AMD EPYC 9755, Intel Xeon).", "search for low forms with the learned potential PET-MAD and D3(BJ), 5 runs (148 to 164 atoms): 2,210 to 4,570 s each on 16 vCPUs (AMD EPYC).", "search for low forms with the learned potential PET-MAD and D3(BJ) (150 atoms): 2,398 s on 32 vCPUs (AMD EPYC).", "rev-vdW-DF2 single point in our DFT code, with a search for lower electronic states, 4 runs (148 to 164 atoms): 28 to 77 s each on 16 vCPUs (AMD EPYC, Intel Xeon).", "RPBE single point in our DFT code, with a search for lower electronic states, 4 runs (148 to 164 atoms): 17 to 55 s each on 16 vCPUs (AMD EPYC, Intel Xeon).", "HSE06-D3(BJ) single point in our DFT code, with a search for lower electronic states, 3 runs (148 to 150 atoms): 11 to 21 s each on one H200.", "ωB97M-V single point in our DFT code, with a search for lower electronic states, 3 runs (148 to 150 atoms): 18 to 25 s each on one H200.", "HSE06-D3(BJ) single point in our DFT code, with a search for lower electronic states (164 atoms): 16 s on one H100.", "ωB97M-V single point in our DFT code, with a search for lower electronic states (164 atoms): 27 s on one H100.", "search for a molecule's low forms with the learned potential OrbMol-v2, 4 runs (2 to 16 atoms): 13 to 68 s each on 8 vCPUs (AMD EPYC, Intel Xeon).", "r²SCAN+rVV10 relaxation of a molecule in our DFT code, with the learned potential OrbMol-v2 choosing the steps, 4 runs (2 to 16 atoms): 12 to 41 s each on 16 vCPUs (AMD EPYC, Intel Xeon).", "r²SCAN+rVV10 single point of a molecule in our DFT code, with a search for lower electronic states, 4 runs (2 to 16 atoms): 32 to 70 s each on 8 vCPUs (AMD EPYC).", "rev-vdW-DF2 single point of a molecule in our DFT code, with a search for lower electronic states, 4 runs (2 to 16 atoms): 18 to 48 s each on 8 vCPUs (AMD EPYC).", "RPBE single point of a molecule in our DFT code, with a search for lower electronic states, 4 runs (2 to 16 atoms): 9 to 27 s each on 8 vCPUs (AMD EPYC).", "HSE06-D3(BJ) single point of a molecule in our DFT code, with a search for lower electronic states (16 atoms): 19 s on one H200.", "ωB97M-V single point of a molecule in our DFT code, with a search for lower electronic states (16 atoms): 20 s on one H200.", "HSE06-D3(BJ) single point of a molecule in our DFT code, with a search for lower electronic states, 2 runs (2 atoms): 18 to 19 s each on 8 vCPUs (AMD EPYC).", "ωB97M-V single point of a molecule in our DFT code, with a search for lower electronic states, 2 runs (2 atoms): 49 to 66 s each on 8 vCPUs (AMD EPYC).", "HSE06-D3(BJ) single point of a molecule in our DFT code, with a search for lower electronic states (16 atoms): 11 s on one H100.", "ωB97M-V single point of a molecule in our DFT code, with a search for lower electronic states (16 atoms): 16 s on one H100.", "r²SCAN+rVV10 single point of the bulk crystal in our DFT code, with a search for lower electronic states (2 atoms): 3 s on 16 vCPUs (AMD EPYC).", "rev-vdW-DF2 single point of the bulk crystal in our DFT code, with a search for lower electronic states (2 atoms): 4 s on 16 vCPUs (AMD EPYC).", "RPBE single point of the bulk crystal in our DFT code, with a search for lower electronic states (2 atoms): 3 s on 16 vCPUs (AMD EPYC).", "HSE06-D3(BJ) single point of the bulk crystal in our DFT code, with a search for lower electronic states (2 atoms): 16 s on 16 vCPUs (AMD EPYC).", "ωB97M-V single point of the bulk crystal in our DFT code, with a search for lower electronic states (2 atoms): 17 s on one H200."]}